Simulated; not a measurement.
{"formula": "Cu2AgZn2", "space_group": "C2/m", "property": "Bader charges", "method": {"name": "r²SCAN, with Bader's analysis of the density", "program": "our DFT code", "known_error": "In our tests on over 100 crystals, our DFT code's and VASP's mean charges of an element differed by 0.01 e in the median, and by about 0.3 e at most, in perchlorates, where our DFT code's match a calculation with all the electrons."}, "notes": ["A Bader charge is not an oxidation state: in a salt it's usually smaller, and in an alloy it also counts how the atoms share the space.", "Our own script averages the atoms' charges, and gives any maximum of the density on a bond between two like atoms of a non-metal or metalloid to those atoms.", "Electrons between the atoms, as in an electride, count as an atom's unless the density has a maximum there."], "values": {"mean_charges_e": {"Cu": -0.07, "Ag": -0.31, "Zn": 0.23}, "mean_basin_volumes_Å3": {"Cu": 12.8, "Ag": 16.7, "Zn": 12.6}}, "structure": {"cell": {"a": 8.32, "b": 3.714, "c": 5.953, "beta": 132.74}, "sites": [["Cu", "4i", 0.1958, 0, 0.5987], ["Ag", "2a", 0, 0, 0], ["Zn", "4i", 0.4124, 0, 0.2202]], "relaxed_in": "r²SCAN", "starting_structure": "a calculated one from the Alexandria database"}, "ground_state": {"method": "r²SCAN", "program": "our DFT code", "energy_above_hull_meV_per_atom": 61, "magnetic_order": "none"}, "run_times": {"this_property": ["Our DFT code, r²SCAN single point with Bader charges (5 atoms, 1,296 k-points): 32 s on 4 vCPUs (Intel Xeon)."]}}